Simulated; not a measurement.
{"formula": "K2(PF6)F2", "space_group": "C2/m", "property": "orbital make-up of the electronic states", "method": {"name": "r²SCAN, with Löwdin's projections of the states", "program": "our DFT code", "known_error": "In our tests on 61 crystals, our DFT code and VASP agreed within 0.05 eV on a centre and 1 point on a share nine times in ten, but another choice of orbitals often changes a share by 10 to 60% of itself, and typically moves a centre by 0.1 eV, or by 0.3 for an early metal's d and 0.7 for a metal's p."}, "notes": ["Our DFT code projects the states on free atoms' orbitals, made orthogonal by Löwdin's method, and our own script averages over energy, so counts and shares are approximate.", "A shell's centre is the mean energy of the middle 80% of its filled states, over all its element's atoms, and its marks are the means around their 10% and 90% points. Its count includes its share of the bonds, so a formally empty shell has one too.", "What a shell has below the lowest energy that is counted, as in the 2s bands of N, O and F, is left out, so its count can be short.", "Energies are from the valence-band top, and states are counted down to −12 eV, or −17 for K 3p. A shell may have gaps between its marks, so its centre is a mean and needn't be a level. Weight in a distant band can pull a mark far out, and the centre too.", "The shares of the highest filled and the lowest empty state are means over any states that are degenerate with them. Those within 0.3 eV can differ, since a flatter band nearby can outweigh that state.", "The rest of the states lies in shells that aren't named, such as most elements' outer s, or in no orbital, as between the atoms. Most metals' empty p shells aren't projected on, so their neighbours' counts and shares take in part of that weight.", "The remaining notes are on the crystal's structure and ground state.", "Where the moments lie on non-metals, the gap in r²SCAN can be far narrower than a hybrid functional's.", "r²SCAN can choose the wrong magnetic order, or give one to a crystal that really has none."], "caution": "The crystal's structure or ground state is in some doubt; see the notes after the results.", "values": {"filled_shells": {"K 3p": {"electrons_per_atom": 6.0, "centre_eV": -9.76, "lower_mark_eV": -9.9, "upper_mark_eV": -9.5}, "P 3p": {"electrons_per_atom": 0.8, "centre_eV": -6.47, "lower_mark_eV": -6.5, "upper_mark_eV": -6.3}, "F 2p": {"electrons_per_atom": 5.5, "centre_eV": -2.73, "lower_mark_eV": -6.1, "upper_mark_eV": -0.7}}, "shares_within_0.3_eV_of_the_valence_band_top_percent": {"F 2p": 99, "the rest": 1}, "shares_within_0.3_eV_of_the_conduction_band_bottom_percent": {"F 2p": 97, "the rest": 3}, "shares_of_the_highest_filled_state_percent": {"F 2p": 100}, "shares_of_the_lowest_empty_state_percent": {"F 2p": 96, "the rest": 4}, "other_spins_edge_below_the_valence_band_top_eV": 0.48, "other_spins_edge_above_the_conduction_band_bottom_eV": 4.96, "top_and_bottom_have_opposite_spins": false}, "structure": {"cell": {"a": 10.48, "b": 7.6, "c": 4.867, "beta": 113.68}, "sites": [["K", "4i", 0.324, 0, 0.701], ["P", "2a", 0, 0, 0], ["F", "4i", 0.0954, 0, 0.812], ["F", "4i", 0.4256, 0, 0.2958], ["F", "8j", 0.0988, 0.1508, 0.2196]], "relaxed_in": "r²SCAN", "starting_structure": "a calculated one from the Alexandria database"}, "ground_state": {"method": "r²SCAN", "program": "our DFT code", "energy_above_hull_meV_per_atom": 38, "magnetic_order": "ferromagnetic", "kind_of_order_is_decided_in_this_method": false}, "notes_on_the_results": {"notes": ["The highest energy at which K 3p holds most of the states is −9.58 eV, and the next band begins 0.20 eV above that.", "The remaining notes are on the crystal's structure and ground state.", "The magnetic order is undecided, since the lowest states are too close to rank with confidence."]}, "run_times": {"this_property": ["Our DFT code, r²SCAN single point with density of states (11 atoms, 150 k-points, 1,300-point k-mesh for the density of states, spin-polarised): 22 s on 16 vCPUs (AMD EPYC)."]}}